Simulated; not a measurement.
{"material": "amorphous Si₆₇B₂₈Li₅ oxide", "family": "silicate glasses and oxynitrides", "design": {"base": "Si", "second": "B", "second_percent": 28, "third": "Li", "third_percent": 5, "fourth": null, "fourth_percent": 0, "nitrogen": 0}, "nominal_atomic_percent": {"B": 10.05, "Li": 1.8, "O": 64.09, "Si": 24.06}, "method": "One cell of this glass, which learned potentials quenched from the melt and DFT then relaxed. One cell's values scatter about the glass's. Springs kept the hot anions from pairing. So fast a quench leaves more disorder than a real glass has, and the composition may really crystallise or unmix. VASP then calculated the cells in r²SCAN+rVV10 at one k-point, without spin. A cell counts as relaxed if no force is over 0.15 eV/Å. A learned potential proposes how the ions follow a strain or a field, and directions in which it slides are pinned. That can leave one cell's modulus a fifth too high. The moduli are Voigt's averages, an upper bound. Neighbours are counted within 1.32 times the cation's usual distance to its three nearest anions, and their means are over the cations. The mean bond length averages each kind of bond's median. The formation energy is from the elements' crystals and molecules, whose runs had their own cutoff and k-meshes, with no correction. The electrons' responses are plain r²SCAN's. The spectrum is of independent electrons on a finer mesh, with the empty bands raised by HSE06's shift. Tauc's line is fitted where α is 30,000 to 200,000 per cm, and no gap is given where it ends well below the cells' lowest transitions. The index is at 633 nm, from ε∞ in a finite field, with that spectrum's dispersion.", "check_against_measurements": {"summary": "Against measurements on dense films and bulk glasses of oxides and oxynitrides, this method's mean error, and its root-mean-square error in a change, were: density 1% low and 5% (45 cases); Young's modulus 18% low and 21% (29 cases); index 1% high and 3% (34 cases); dielectric constant κ 3% low and 37% (76 cases); Tauc gap 13% low and 23% (31 cases, and 1 with no value). Over amorphous materials of all sorts, they were 1% high and 2% for 50 bond lengths, and 1% high and 13% for 53 coordination numbers. No formation energy or thermal conductivity was compared.", "properties": {"density": {"bar": "met", "least_change_taken_as_resolved": "12%"}, "Young's modulus": {"bar": "missed, with an error in a change of 21% (23% among films), against a bar of 11% and 64% for predicting no change", "least_change_taken_as_resolved": "26%"}, "refractive index": {"bar": "missed, with an error in a change of 4.1% among films, against a bar of 3.5% and 19% for predicting no change", "least_change_taken_as_resolved": "7%"}, "dielectric constant κ": {"bar": "missed, with an error in a change of 37% (45% among films), against a bar of 15% and 90% for predicting no change", "least_change_taken_as_resolved": "57%"}, "Tauc gap": {"bar": "missed, with an error in a change of 23%, against a bar of 9% and 39% for predicting no change", "least_change_taken_as_resolved": "26%"}, "mean bond length": {"bar": "missed, with an error in a change of 2.7% among films, against a bar of 2% and 22% for predicting no change", "least_change_taken_as_resolved": "4%"}, "mean coordination number": {"bar": "missed, with an error in a change of 13% (15% among films), against a bar of 10% and 69% for predicting no change", "least_change_taken_as_resolved": "17%"}}}, "atoms_in_the_cell": {"B": 10, "Li": 2, "O": 64, "Si": 24}, "density_g_per_cm3": 2.134, "youngs_modulus_gpa": 53.823, "mean_coordination": 3.694, "mean_bond_length_angstrom": 1.58, "formation_energy_ev_per_atom": -2.849, "static_dielectric_constant": 4.031, "refractive_index": 1.469, "tauc_gap_ev": 8.024, "bulk_modulus_gpa": 27.622, "shear_modulus_gpa": 22.899, "electronic_dielectric_constant": 2.135, "hse06_gap_between_levels_at_gamma_ev": 6.362, "failures": [], "structure_from_the_learned_potential": {"cubic_cell_side_angstrom": 11.24, "positions_angstrom": {"B": [[2.106, 2.202, 1.941], [3.574, 9.658, 3.433], [7.294, 0.14, 3.085], [7.144, 8.218, 10.998], [2.468, 6.481, 6.364], [2.834, 7.206, 0.593], [8.376, 6.749, 9.167], [0.198, 9.961, 5.262], [6.292, 1.805, 1.394], [0.407, 2.759, 0.113]], "Li": [[2.414, 5.207, 3.785], [4.005, 2.694, 3.826]], "O": [[0.444, 8.705, 4.788], [4.134, 4.526, 3.904], [8.146, 11.17, 6.532], [11.195, 8.411, 0.544], [10.917, 4.534, 7.902], [5.542, 1.573, 0.281], [6.633, 4.508, 4.761], [11.237, 8.238, 9.34], [10.974, 10.453, 2.284], [1.385, 10.56, 0.292], [5.336, 9.217, 5.841], [6.824, 1.664, 8.064], [11.187, 7.134, 6.854], [1.962, 3.635, 8.813], [2.135, 2.17, 3.337], [0.975, 2.02, 5.705], [2.192, 5.511, 7.234], [10.246, 9.424, 7.032], [1.795, 1.092, 8.007], [10.347, 10.662, 4.768], [6.844, 3.029, 1.548], [6.219, 7.854, 0.716], [6.922, 3.351, 10.129], [4.199, 10.747, 4.021], [6.853, 10.494, 4.028], [1.152, 10.649, 5.995], [6.005, 6.09, 2.705], [8.872, 10.406, 8.857], [2.908, 9.809, 2.271], [1.63, 6.644, 0.509], [8.942, 7.569, 8.239], [5.302, 6.658, 5.105], [8.623, 0.292, 2.84], [6.364, 0.85, 2.376], [3.063, 8.438, 11.236], [8.602, 4.513, 6.625], [7.707, 2.296, 5.57], [10.778, 1.61, 3.472], [3.866, 6.62, 1.288], [9.963, 10.749, 11.203], [9.027, 2.867, 8.686], [1.761, 6.462, 5.135], [3.245, 1.822, 1.338], [9.111, 4.045, 4.117], [7.592, 9.533, 10.981], [0.824, 1.918, 10.369], [0.999, 2.726, 1.364], [7.986, 0.977, 10.391], [10.635, 3.632, 11.153], [3.376, 7.481, 6.554], [5.688, 0.638, 5.916], [7.542, 7.237, 10.132], [3.642, 8.425, 4.026], [10.527, 0.738, 7.349], [3.938, 10.84, 0.039], [1.092, 6.087, 9.516], [10.488, 5.112, 2.11], [10.487, 6.33, 4.406], [8.562, 5.399, 9.056], [0.509, 4.038, 4.098], [10.297, 6.257, 10.983], [5.803, 5.208, 0.277], [8.377, 4.805, 0.635], [3.441, 1.803, 9.908]], "Si": [[5.481, 6.482, 1.229], [2.809, 9.878, 0.652], [10.447, 8.08, 7.959], [9.963, 4.962, 0.596], [4.015, 1.198, 0.035], [7.097, 1.164, 6.551], [6.977, 4.112, 0.308], [0.39, 7.17, 10.658], [7.997, 3.866, 5.279], [0.802, 0.806, 6.774], [0.728, 2.429, 4.173], [1.176, 4.988, 8.4], [10.401, 4.888, 3.68], [1.993, 2.106, 9.255], [7.697, 2.192, 9.339], [8.579, 10.694, 10.4], [9.321, 4.349, 8.072], [4.42, 7.952, 5.394], [11.16, 9.98, 0.732], [10.151, 0.112, 3.321], [5.46, 5.402, 4.081], [5.523, 10.571, 4.968], [9.438, 10.781, 7.412], [0.292, 7.187, 5.274]]}}, "structure_relaxed_by_dft": {"cubic_cell_side_angstrom": 11.229, "positions_angstrom": {"B": [[2.08, 2.191, 1.948], [3.513, 9.677, 3.448], [7.259, 0.115, 3.064], [7.16, 8.182, 11.002], [2.462, 6.452, 6.359], [2.838, 7.18, 0.609], [8.423, 6.703, 9.193], [0.224, 9.96, 5.219], [6.3, 1.814, 1.385], [0.385, 2.775, 0.106]], "Li": [[2.405, 5.164, 3.777], [3.965, 2.645, 3.869]], "O": [[0.486, 8.702, 4.764], [4.138, 4.485, 3.918], [8.124, 11.143, 6.469], [0.024, 8.427, 0.543], [10.946, 4.499, 7.912], [5.514, 1.645, 0.282], [6.63, 4.549, 4.83], [0.071, 8.284, 9.323], [10.972, 10.506, 2.223], [1.416, 10.587, 0.246], [5.285, 9.234, 5.852], [6.846, 1.655, 8.042], [0.02, 7.142, 6.849], [1.999, 3.641, 8.876], [2.088, 2.164, 3.349], [0.893, 2.039, 5.706], [2.212, 5.452, 7.204], [10.216, 9.395, 7.014], [1.76, 1.115, 7.993], [10.354, 10.64, 4.721], [6.908, 3.014, 1.537], [6.229, 7.812, 0.726], [6.948, 3.346, 10.112], [4.146, 10.77, 4.028], [6.792, 10.465, 4.005], [1.147, 10.654, 5.986], [6.005, 6.059, 2.726], [8.775, 10.38, 8.811], [2.836, 9.818, 2.288], [1.638, 6.605, 0.496], [9.022, 7.512, 8.277], [5.234, 6.666, 5.097], [8.591, 0.247, 2.829], [6.347, 0.84, 2.347], [3.052, 8.424, 0.029], [8.648, 4.474, 6.626], [7.706, 2.296, 5.536], [10.711, 1.634, 3.459], [3.871, 6.598, 1.304], [9.979, 10.717, 11.11], [9.059, 2.822, 8.694], [1.774, 6.431, 5.113], [3.223, 1.787, 1.37], [9.081, 4.079, 4.088], [7.601, 9.499, 10.991], [0.771, 1.921, 10.347], [0.987, 2.726, 1.353], [7.961, 0.954, 10.392], [10.624, 3.676, 11.137], [3.329, 7.487, 6.572], [5.673, 0.665, 5.891], [7.578, 7.204, 10.143], [3.585, 8.447, 4.048], [10.48, 0.71, 7.344], [3.993, 10.809, 0.106], [1.119, 6.118, 9.47], [10.478, 5.175, 2.095], [10.471, 6.352, 4.415], [8.588, 5.351, 9.062], [0.483, 4.055, 4.076], [10.301, 6.298, 10.939], [5.791, 5.17, 0.293], [8.372, 4.853, 0.622], [3.398, 1.733, 9.925]], "Si": [[5.484, 6.449, 1.246], [2.813, 9.874, 0.668], [10.492, 8.076, 7.954], [9.959, 5.01, 0.578], [4.008, 1.181, 0.067], [7.096, 1.167, 6.519], [6.997, 4.108, 0.301], [0.427, 7.188, 10.632], [8.0, 3.872, 5.28], [0.763, 0.813, 6.77], [0.675, 2.443, 4.168], [1.213, 4.973, 8.399], [10.374, 4.925, 3.661], [1.968, 2.094, 9.263], [7.709, 2.172, 9.331], [8.558, 10.661, 10.37], [9.351, 4.305, 8.08], [4.367, 7.965, 5.408], [11.181, 10.002, 0.687], [10.126, 0.119, 3.287], [5.447, 5.39, 4.108], [5.479, 10.579, 4.961], [9.39, 10.739, 7.383], [0.323, 7.189, 5.26]]}}, "run_times": ["melt and quench on the learned potential PET-MAD-S 1.6 (with VASP's single points, to correct its pressure), 6 runs (100 to 104 atoms): 5,326 to 6,188 s each on 4 vCPUs (AMD EPYC).", "r²SCAN+rVV10 relaxation in VASP, 6 runs (100 to 104 atoms): 149 to 527 s each on 16 vCPUs (AMD EPYC, Intel Xeon).", "r²SCAN response to a field in VASP, 4 runs (100 atoms): 741 to 1,072 s each on 16 vCPUs (AMD EPYC, Intel Xeon).", "r²SCAN response to a field in VASP (again, by damped steps, as the Born charges had missed their sum rule), 3 runs (100 atoms): 1,053 to 2,318 s each on 16 vCPUs (AMD EPYC, Intel Xeon).", "r²SCAN+rVV10 force constants in VASP, 4 runs (100 atoms): 359 to 1,148 s each on 16 vCPUs (AMD EPYC, Intel Xeon).", "r²SCAN+rVV10 elastic constants in VASP, 6 runs (100 to 104 atoms): 627 to 1,037 s each on 16 vCPUs (Intel Xeon).", "HSE06 levels in VASP, 4 runs (100 atoms): 57 to 182 s each on 16 vCPUs (AMD EPYC, Intel Xeon).", "r²SCAN optical spectrum in VASP, 4 runs (100 atoms): 354 to 514 s each on 16 vCPUs (AMD EPYC, Intel Xeon)."]}